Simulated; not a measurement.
{"formula": "TiO2", "space_group": "Pbca", "property": "point defect", "of": {"defect": "S on O's site", "site": ["O", "8c", 0.1829, 0.5103, 0.3511]}, "method": {"name": "DD-RSH-CAM supercell at one k-point, with the atoms held where r²SCAN left them after a search in PBEsol, and corrected for its size", "program": "VASP 6.6.1, with our DFT code for the band gap and the permittivities, and pydefect 0.10.1 for the correction", "known_error": "This sort of defect wasn't checked systematically, but donors' levels deeper than 0.1 eV were 0.4 eV from measured ones on average, and anion vacancies' 0.2 eV."}, "notes": ["No charge more positive than +4 was calculated, though it may reach one, so a level may be missing. An electron that might trap itself beside it wasn't sought. Only the nearest neighbours are listed, so longer bonds may be left out.", "The remaining notes are on the crystal's structure and ground state.", "The gap in r²SCAN is typically 20 to 30% too narrow, by our tests."], "caution": "Some of these results are doubtful; see the notes after them.", "values": {"host_band_gap_eV": 4.68, "stable_charges": [4, 0], "further_charges_may_be_stable": true, "transition_levels": [{"charges": "+4/0", "above_valence_band_eV": 3.05, "below_conduction_band_eV": 1.63}]}, "structure": {"cell": {"a": 5.135, "b": 9.189, "c": 5.454}, "sites": [["Ti", "8c", 0.1382, 0.129, 0.0944], ["O", "8c", 0.0353, 0.7302, 0.11], ["O", "8c", 0.1829, 0.5103, 0.3511]], "relaxed_in": "r²SCAN", "starting_structure": "a measured one from the Crystallography Open Database"}, "ground_state": {"method": "r²SCAN", "program": "our DFT code", "energy_above_hull_meV_per_atom": 0, "magnetic_order": "none"}, "notes_on_the_results": {"notes": ["Charges from +4 to −2 were calculated, in a supercell of 96 atoms whose images lie 10.7 Å apart. There, at one mean-value k-point, away from Γ, VASP relaxed 21 defect structures with PBEsol, and then, with r²SCAN, the best at each charge that the defect held. A relaxation stops, often at its first step in the second functional, once it is predicted to gain under 4 meV more in the first or 8 meV in the second, and that gain is counted. One that runs out of steps may have up to 50 meV left. The size correction (after Kumagai and Oba) uses a static permittivity of 51 to 78 by axis. Of two sites it is on the one that is lowest at a charge of 0, by 0.07 eV in PBEsol. Its other charges were started only there, and on another site its levels may differ.", "VASP then ran DD-RSH-CAM on five of the defect's structures and on the perfect cell, with the atoms held. Those are the states that were stable in r²SCAN or might become so, and the hybrid hasn't tested any other charge. The valence-band top is the perfect cell's highest level, moved by r²SCAN's step from its k-point to the true top, and the gap of 4.7 eV is DD-RSH-CAM's by our DFT code. DD-RSH-CAM's share of exact exchange falls from 100% at short range to 16% at long range, which is the inverse of the crystal's electronic permittivity, and is half way between at 0.3 Å. Where a band edge is made of d levels whose shell isn't full, DD-RSH-CAM's gap can be far too wide: by 1 to 3 eV in the monoxides from MnO to NiO (Liu et al., 2020, J. Phys.: Condens. Matter 32, 015502). In our tests it is 0.7 eV too wide in TiO₂, whose shell is empty, and in LiCoO₂, whose cobalt has no moment, it is 6.5 eV where HSE06 gives 4.2.", "As the Fermi level rises through the gap, the defect's charge goes from +4 to 0. (+4/0) lies 3.05 eV above the valence-band top and 1.63 eV below the conduction-band bottom. It takes more than one electron at once (negative U), and there the charge +3 lies 1.59 eV higher, +2 lies 0.52 eV higher and +1 lies 0.78 eV higher. No negative state was found to be stable in the gap.", "Counting from the valence-band top, the study from r²SCAN's energies, in HSE06's gap of 3.9 eV, has (+4/0) at 2.35 eV. That puts (+4/0) 1.52 eV below HSE06's conduction-band bottom.", "At a charge of 0, it has 3 Ti at 2.23 to 2.30 Å, where O had 3 Ti at 1.86 to 2.00 Å, and lies 0.4 Å off the site. At a charge of +4, it has 2 O at 1.58 Å, where O had 3 Ti at 1.86 to 2.00 Å (of which 3 Ti are now 2.45 to 3.16 Å away), and lies 1.2 Å off the site, and one Ti atom has moved 1.2 Å away from the defect's site.", "At a charge of +4, DD-RSH-CAM leaves a force of 1.1 eV/Å, net of any in the perfect cell, on an atom, so that state might gain up to some tenths of an eV by relaxing.", "Another form of this crystal is 5 meV per atom lower, so this one may be unstable to a distortion that this supercell can't hold."]}, "run_times": {"this_property": ["Our DFT code, r²SCAN DFPT permittivity and Born charges with their ground state (24 atoms, 72 k-points, further k-points of its own for the field's response): 14 s on 16 vCPUs (AMD EPYC).", "Our DFT code, RPA@r²SCAN dielectric matrix at one q-point with its ground state (24 atoms, 4 k-points, 1,074 empty bands, 150 eV screening cutoff): 35 s on 16 vCPUs (AMD EPYC).", "Our DFT code, DD-RSH-CAM single point (24 atoms, 54 k-points): 77 s on 16 vCPUs (AMD EPYC).", "Our DFT code, DD-RSH-CAM's screened stand-in single point with band energies (24 atoms, 54 k-points, bands at 1 k-point): 2.4 min on 16 vCPUs (AMD EPYC).", "Our DFT code, r²SCAN single point (24 atoms, 36 k-points): 10 s on 4 vCPUs (AMD EPYC).", "Our DFT code, HSE06 single point with band energies (24 atoms, 54 k-points, bands at 1 k-point): 77 s on 16 vCPUs (AMD EPYC).", "Our DFT code, r²SCAN single point with band energies (24 atoms, 72 k-points, bands at 4 k-points): 15 s on 4 vCPUs (AMD EPYC).", "Our DFT code, r²SCAN DFPT Γ-point phonons, permittivity and Born charges with their ground state (24 atoms, 72 k-points, further k-points of its own for the field's response): 79 s on 16 vCPUs (AMD EPYC).", "pydefect, finite-size charge corrections, 27 runs: 2 to 4 s each on 4 vCPUs, summing to 65 s.", "Its runs, timed or not, include those on the perfect crystal, and the semilocal search for the defect's structures."]}}